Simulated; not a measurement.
{"material": "amorphous SiO₂/largely crystalline HfO₂ with an oxide layer of 75% Be and 25% Ce", "family": "dipole layers between amorphous silica and largely crystalline hafnia", "design": {"dopant": "Be", "codopant": "Ce", "share": 25}, "added_cations_1e14_per_cm2": {"Be": 5.44, "Ce": 1.81}, "method": "Learned potentials made this structure. NEP89 quenched the two films, and PET-MAD relaxed them, and then, with every mass set to 25 u, melted the middle of the stack at 5000 K, held it at 3200 K for 4.5 ps, cooled it to 1400 K in 9 ps and then to 100 K, and relaxed it. r²SCAN at 500 eV (PAW, Γ point, dipole correction) then relaxed it for up to 12 steps, towards 0.12 eV/Å. Atoms tagged 0 stayed where the potentials put them, and those tagged 2 moved as one body. The undoped stacks' and crystalline oxides' values were calculated beforehand in the DFT code, with the same PAW files. A threshold shift is the vacuum step of a blank, which is the same stack with a layer of HfO₂, less this stack's.", "check_against_measurements": "This method missed its check: for six elements, differences between mean shifts were 0.32 V off, where 0.25 was allowed and predicting no change gives 0.44. That supports a large change's direction, and not its size. The other quantities are unchecked. No measured shift was compared for Be. No measured shift was compared for Ce.", "limits": "There is no silicon channel, gate metal or fixed charge, and the layer was put at the interface by hand. The potentials have no explicit long-range electrostatics. PET-MAD's energies favour large dipoles more than r²SCAN's do, so it probably exaggerates differences between layers. The slab's free faces can set its gap. The melt's height is fixed by an assumed volume for each oxide, which the added thickness mostly repeats.", "note": "This is one small glass. Its step scatters from glass to glass by 0.6 to 1.2 V, depending on the layer, so only the mean of many is a prediction. A state's shares are as the DFT code divides it among the atoms, and another division would give other shares.", "zero_of_the_shifts": "The blank only adds HfO₂ to HfO₂, which should shift nothing, yet its vacuum step lies 0.26 ± 0.05 V from that of the stack with no layer, for an unknown cause. So the zero of these shifts is unsure by about that much, and those from the blank were mostly more negative than the measured ones. This layer's mean shift is negative from the blank and positive from the stack with no layer, so the calculation doesn't show which way it moves a threshold.", "threshold_shift_of_all_cells_V": {"mean": -0.1, "standard_error": 0.067, "cells": 124, "mean_from_the_stack_with_no_layer": 0.153}, "r2SCAN": {"vacuum_step_hafnia_less_silica_eV": -2.196, "slab_gap_eV": 0.949, "highest_filled_state_shares": {"O": 0.94, "Si": 0.03, "Hf": 0.0, "Be": 0.02, "Ce": 0.0}, "lowest_empty_state_shares": {"O": 0.04, "Si": 0.0, "Hf": 0.0, "Be": 0.0, "Ce": 0.96}, "threshold_shift_V": 0.57, "largest_force_left_eV_per_angstrom": 0.052, "dopants": {"Be": {"effective_coordination_number": 3.35, "oxygen_bond_angstrom": 1.581, "share_of_its_oxygens_on_Si": 0.67, "share_of_its_oxygens_on_Hf": 0.5}, "Ce": {"effective_coordination_number": 3.95, "oxygen_bond_angstrom": 2.176, "share_of_its_oxygens_on_Si": 0.4, "share_of_its_oxygens_on_Hf": 0.8}}, "Si_O_Si_bridges": 40, "oxygens_on_one_Si": 16, "O_O_bonds": 0}, "structure_from_the_learned_potentials": {"cell_angstrom": [10.5, 10.5, 28.0], "elements": "O Si O O O O O O O O O O O Si Si Si O O Si Si O O O O Si Si O Si Si O Si O Si O O O O Si O Si Si O O O Si O O O O O Si O O O O O O O Si O Si O Si O O Si Si Si Si O O O O Hf O O O Hf O O O Hf O O Hf O O Hf Hf O O Hf O O O O Hf O O O O Hf Hf O Hf O Hf Hf O Hf O O O Hf O O Hf O O Hf O O O Hf Hf O Hf O O O O Hf Hf O O Hf O O O O O Hf O O O O O O Be O O Be O Be O Ce O Ce Be Be Be O", "tags": "100110001110111100110010000011100110110001111101011010011110000111001100121121222111221122211111122121222221211212221121221121112212211221112221111111111111111111", "positions_angstrom": [[6.878, 6.862, 14.243], [8.002, 7.991, 6.024], [7.133, 3.147, 7.395], [7.889, 6.559, 9.432], [1.78, 8.036, 9.898], [8.863, 3.274, 5.487], [6.727, 7.056, 5.637], [1.797, 2.548, 8.474], [2.244, 8.368, 12.477], [5.419, 2.991, 14.58], [3.163, 5.984, 10.867], [3.029, 1.208, 6.56], [9.948, 1.857, 12.4], [8.382, 7.443, 14.005], [0.069, 4.609, 11.246], [3.799, 8.601, 12.386], [7.755, 9.486, 5.362], [6.931, 1.698, 5.138], [4.532, 5.692, 11.61], [7.062, 3.095, 14.602], [6.109, 5.636, 7.77], [7.339, 0.576, 7.498], [0.545, 3.338, 10.374], [2.779, 5.827, 8.376], [5.842, 5.8, 6.183], [6.678, 1.872, 8.265], [9.803, 2.257, 7.943], [6.895, 0.259, 5.94], [4.917, 9.17, 9.465], [0.2, 4.215, 15.436], [0.298, 5.317, 14.2], [10.271, 7.116, 8.155], [10.006, 3.238, 6.624], [3.794, 1.152, 15.264], [5.627, 1.195, 11.861], [5.298, 10.439, 5.942], [5.74, 5.559, 10.531], [6.755, 0.695, 10.821], [10.113, 4.796, 7.07], [2.876, 5.554, 6.776], [8.895, 7.682, 8.813], [7.141, 1.932, 9.815], [1.476, 6.363, 14.631], [6.213, 10.071, 9.793], [9.052, 9.269, 11.497], [0.728, 4.693, 12.772], [8.03, 8.326, 7.609], [0.65, 5.823, 10.342], [1.516, 6.285, 6.191], [9.436, 6.212, 14.154], [0.51, 0.934, 11.675], [4.183, 9.732, 8.107], [8.599, 8.131, 12.543], [0.881, 2.665, 5.975], [4.234, 6.1, 6.052], [9.186, 8.718, 9.995], [4.268, 9.705, 13.528], [4.149, 9.179, 10.898], [2.06, 6.457, 9.773], [3.01, 3.944, 6.582], [10.464, 6.344, 6.731], [6.355, 4.455, 5.368], [4.367, 0.51, 7.145], [9.03, 4.356, 11.509], [0.364, 0.886, 10.026], [6.296, 6.337, 9.22], [2.219, 2.569, 6.894], [7.271, 3.165, 5.782], [0.402, 2.266, 9.198], [5.409, 7.688, 9.129], [9.401, 7.14, 5.725], [5.075, 1.674, 8.048], [7.484, 1.965, 19.12], [9.21, 10.004, 22.434], [5.82, 9.651, 16.716], [9.043, 10.362, 16.781], [5.71, 8.54, 21.041], [9.209, 6.127, 18.803], [2.21, 0.763, 20.854], [2.211, 3.288, 21.042], [7.461, 0.797, 22.81], [7.524, 8.632, 17.043], [7.312, 4.38, 15.653], [7.69, 3.027, 13.197], [7.459, 7.422, 21.33], [3.959, 6.048, 22.802], [9.342, 2.292, 17.213], [3.922, 2.894, 16.486], [2.211, 10.005, 22.435], [3.961, 8.856, 22.862], [9.208, 0.758, 20.851], [5.566, 0.406, 18.585], [5.583, 1.821, 17.236], [7.552, 1.897, 15.602], [3.204, 3.979, 14.955], [0.493, 7.215, 19.274], [7.124, 3.167, 17.457], [3.961, 0.798, 22.805], [2.211, 8.538, 21.043], [5.021, 5.575, 14.903], [5.711, 6.014, 20.849], [2.104, 6.058, 18.731], [3.96, 2.173, 21.335], [9.21, 3.283, 21.046], [5.71, 4.757, 22.431], [7.457, 3.608, 22.861], [3.959, 7.424, 21.332], [0.608, 3.383, 17.178], [7.459, 8.856, 22.857], [3.95, 9.667, 15.765], [3.949, 1.783, 19.271], [0.462, 3.605, 22.861], [0.27, 4.821, 18.473], [5.711, 10.006, 22.434], [9.212, 8.535, 21.043], [0.458, 6.046, 22.811], [9.262, 0.698, 18.71], [4.023, 6.735, 19.107], [9.214, 6.007, 20.85], [2.204, 0.761, 18.745], [2.205, 6.012, 20.852], [3.961, 3.607, 22.86], [2.615, 4.615, 17.326], [3.069, 6.016, 15.665], [0.46, 7.418, 21.336], [3.696, 10.091, 17.957], [5.876, 5.954, 18.624], [4.149, 7.741, 15.186], [0.461, 8.854, 22.862], [7.46, 6.049, 22.802], [7.472, 9.932, 18.7], [2.21, 4.756, 22.434], [7.459, 2.17, 21.336], [2.15, 7.204, 17.117], [5.316, 4.261, 17.605], [0.461, 2.17, 21.335], [5.71, 3.29, 21.04], [7.427, 7.249, 19.222], [2.133, 2.043, 17.13], [0.464, 2.015, 19.2], [5.713, 0.764, 20.853], [9.21, 4.755, 22.434], [0.458, 0.795, 22.806], [0.528, 10.042, 18.48], [7.714, 4.748, 18.568], [4.467, 4.419, 12.562], [6.458, 6.797, 16.867], [1.911, 9.669, 15.784], [5.253, 6.997, 14.171], [0.119, 9.745, 11.835], [8.034, 0.023, 11.562], [4.58, 4.289, 14.095], [8.561, 8.538, 15.186], [8.765, 1.226, 16.148], [2.054, 1.114, 12.192], [0.423, 8.671, 16.619], [9.249, 7.409, 17.317], [3.964, 1.506, 13.075], [6.532, 5.823, 15.513], [8.901, 3.031, 12.298], [1.412, 8.637, 11.253], [4.696, 7.142, 12.599]]}, "structure_after_r2SCAN": {"cell_angstrom": [10.5, 10.5, 28.0], "elements": "O Si O O O O O O O O O O O Si Si Si O O Si Si O O O O Si Si O Si Si O Si O Si O O O O Si O Si Si O O O Si O O O O O Si O O O O O O O Si O Si O Si O O Si Si Si Si O O O O Hf O O O Hf O O O Hf O O Hf O O Hf Hf O O Hf O O O O Hf O O O O Hf Hf O Hf O Hf Hf O Hf O O O Hf O O Hf O O Hf O O O Hf Hf O Hf O O O O Hf Hf O O Hf O O O O O Hf O O O O O O Be O O Be O Be O Ce O Ce Be Be Be O", "tags": "100110001110111100110010000011100110110001111101011010011110000111001100121121222111221122211111122121222221211212221121221121112212211221112221111111111111111111", "positions_angstrom": [[6.908, 6.702, 14.048], [8.002, 7.991, 6.024], [7.133, 3.147, 7.395], [7.892, 6.579, 9.465], [1.748, 7.988, 9.921], [8.863, 3.274, 5.487], [6.727, 7.056, 5.637], [1.797, 2.548, 8.474], [2.252, 8.299, 12.488], [5.47, 2.833, 14.454], [3.118, 5.899, 10.847], [3.029, 1.208, 6.56], [9.918, 1.796, 12.365], [8.411, 7.256, 13.807], [0.102, 4.546, 11.193], [3.811, 8.506, 12.314], [7.755, 9.486, 5.362], [6.931, 1.698, 5.138], [4.517, 5.59, 11.516], [7.113, 2.923, 14.379], [6.109, 5.636, 7.77], [7.339, 0.576, 7.498], [0.574, 3.232, 10.398], [2.779, 5.827, 8.376], [5.842, 5.8, 6.183], [6.678, 1.872, 8.265], [9.803, 2.257, 7.943], [6.895, 0.259, 5.94], [4.916, 9.141, 9.436], [0.28, 4.06, 15.307], [0.33, 5.187, 14.108], [10.271, 7.116, 8.155], [10.006, 3.238, 6.624], [3.91, 0.999, 15.13], [5.585, 1.117, 11.801], [5.298, 10.439, 5.942], [5.731, 5.48, 10.458], [6.756, 0.643, 10.798], [10.113, 4.796, 7.07], [2.876, 5.554, 6.776], [8.895, 7.682, 8.813], [7.156, 1.892, 9.816], [1.438, 6.294, 14.592], [6.223, 10.017, 9.777], [9.04, 9.22, 11.446], [0.822, 4.615, 12.685], [8.03, 8.326, 7.609], [0.632, 5.745, 10.255], [1.516, 6.285, 6.191], [9.439, 6.016, 14.001], [0.466, 0.871, 11.625], [4.183, 9.732, 8.107], [8.622, 7.967, 12.365], [0.881, 2.665, 5.975], [4.234, 6.1, 6.052], [9.21, 8.775, 9.926], [4.345, 9.6, 13.424], [4.101, 9.132, 10.842], [2.037, 6.419, 9.75], [3.01, 3.944, 6.582], [10.464, 6.344, 6.731], [6.355, 4.455, 5.368], [4.367, 0.51, 7.145], [9.063, 4.329, 11.461], [0.326, 0.818, 9.979], [6.31, 6.326, 9.206], [2.219, 2.569, 6.894], [7.271, 3.165, 5.782], [0.402, 2.216, 9.174], [5.402, 7.658, 9.124], [9.401, 7.14, 5.725], [5.075, 1.674, 8.048], [7.651, 1.732, 18.892], [9.388, 9.724, 22.21], [5.97, 9.454, 16.499], [9.167, 10.158, 16.526], [5.888, 8.26, 20.817], [9.385, 5.924, 18.58], [2.388, 0.483, 20.63], [2.389, 3.008, 20.818], [7.638, 0.517, 22.586], [7.668, 8.434, 16.821], [7.402, 4.201, 15.42], [7.586, 2.89, 12.913], [7.637, 7.141, 21.106], [4.136, 5.768, 22.578], [9.486, 2.069, 16.977], [4.083, 2.745, 16.342], [2.388, 9.725, 22.211], [4.139, 8.576, 22.638], [9.386, 0.477, 20.627], [5.732, 0.201, 18.364], [5.758, 1.614, 17.018], [7.703, 1.725, 15.323], [3.26, 3.795, 14.787], [0.648, 6.982, 19.071], [7.308, 2.948, 17.238], [4.138, 0.518, 22.581], [2.388, 8.258, 20.819], [5.088, 5.403, 14.765], [5.889, 5.734, 20.625], [2.268, 5.865, 18.528], [4.138, 1.893, 21.111], [9.388, 3.003, 20.822], [5.888, 4.477, 22.207], [7.635, 3.327, 22.636], [4.136, 7.144, 21.108], [0.739, 3.153, 17.013], [7.637, 8.575, 22.633], [4.099, 9.502, 15.588], [4.115, 1.544, 19.044], [0.639, 3.324, 22.636], [0.44, 4.6, 18.283], [5.889, 9.726, 22.21], [9.39, 8.254, 20.818], [0.635, 5.766, 22.586], [9.427, 0.445, 18.466], [4.202, 6.522, 18.91], [9.391, 5.727, 20.626], [2.352, 0.508, 18.507], [2.382, 5.732, 20.628], [4.139, 3.327, 22.636], [2.79, 4.441, 17.146], [3.125, 5.846, 15.488], [0.638, 7.138, 21.112], [3.861, 9.861, 17.754], [6.046, 5.733, 18.414], [4.198, 7.568, 15.015], [0.639, 8.574, 22.638], [7.637, 5.768, 22.578], [7.639, 9.701, 18.481], [2.388, 4.476, 22.21], [7.637, 1.89, 21.112], [2.305, 7.048, 16.948], [5.487, 4.043, 17.431], [0.638, 1.889, 21.11], [5.888, 3.01, 20.816], [7.609, 7.009, 19.008], [2.296, 1.866, 16.963], [0.615, 1.773, 18.971], [5.891, 0.484, 20.629], [9.388, 4.475, 22.21], [0.636, 0.515, 22.582], [0.674, 9.807, 18.199], [7.904, 4.536, 18.309], [4.468, 4.294, 12.442], [6.596, 6.599, 16.664], [2.047, 9.564, 15.63], [5.296, 6.835, 14.024], [0.096, 9.692, 11.843], [8.002, -0.051, 11.585], [4.634, 4.132, 13.959], [8.65, 8.355, 14.965], [8.897, 1.028, 15.895], [2.011, 1.014, 12.131], [0.558, 8.442, 16.266], [9.426, 7.237, 17.097], [3.921, 1.436, 12.99], [6.614, 5.635, 15.32], [8.884, 2.971, 12.158], [1.41, 8.591, 11.27], [4.702, 7.037, 12.488]]}, "run_times": ["melt and quench of 2 cells with the learned potential PET-MAD, 64 runs (162 atoms): 1,854 to 4,591 s each on 4 vCPUs (AMD EPYC, Intel Xeon).", "r²SCAN relaxation, 128 runs (162 atoms): 320 to 6,192 s each on 16 vCPUs (AMD EPYC, Intel Xeon).", "HSE06 single point, 4 runs (162 atoms): 455 to 1,738 s each on 16 vCPUs (AMD EPYC, Intel Xeon)."]}